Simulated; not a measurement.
{"step": "SiClI2* → SiI2* + Cl*", "face": "NiSi(010)", "about": "Part of a network of reactions for the thermal atomic layer deposition of NiSi on itself. The slab was cut from the crystal at rev-vdW-DF2's lattice (a = 5.156, b = 3.364, c = 5.600 Å), and is 6.7 Å thick, with its lowest 40% of atoms held and Ni and Si outermost. In rev-vdW-DF2 its surface energy is 16% above that of the lowest face that was tried, (111), at chemical potentials midway between those of the film's equilibria with its two neighbouring solids. In rev-vdW-DF2's tests of this slab with Cl, CO and an adatom, a finer k-mesh than the energies' moved an energy of adsorption by up to 0.01 eV (0.9%), a wider cell (where the site was the same) by 0.05 eV (3.9%), and more held layers by 0.03 eV (2.3%), where the percentages are of those energies' mean size. Large adsorbates in the wide cell also shift the top atoms sideways, by up to 0.5 Å, which those tests don't cover. ", "method": "Plane-wave PAW DFT in our DFT code. rev-vdW-DF2 made the structures and vibrations, from starts that learned potentials proposed, and r²SCAN+rVV10, optB88-vdW and RPBE are single points on those structures. optB88-vdW is close kin to rev-vdW-DF2, so their agreement shows little, and RPBE has no dispersion, so it binds large fragments too weakly. A star marks what is adsorbed. Each fragment is alone in its cell on a clean face, where a film that grows is crowded and rough. Energies are electronic, with no zero-point energy unless they say so. The slab is Ni40Si40, with its lowest 32 atoms held, in a cell of 1.16 nm² by 25 Å, with a dipole correction. Its k-mesh is 2×2 shifted for structures and 3×3 shifted for energies, which are extrapolated from a Gaussian smearing of 0.2 eV. Each energy had a search for lower electronic states. rev-vdW-DF2's also tested for a magnet, and the other methods have spin only where it found one. Wavenumbers are with the slab held still, so by the reduced mass the stretch of a bond to one of its atoms is too low, by up to about half where that atom is much the lighter. Reactants and products are each at their lowest found, and apart, from runs that aren't among those timed here. Atoms count as bonded within 1.22 times the sum of their covalent radii plus 0.1 Å, and hollows of different stacking aren't told apart.", "search": "The learned potential PET-MAD began 18 scans and 40 guesses with the bonds half made, and refined the lowest, which it also tried at 24 other places. Another learned potential climbed from 32 copies of the lowest tops. DFT tried 3 of the lowest paths, and a lower one may exist. Moves between sites and conformers are taken to be faster than the step. One calculator jumped between all these structures, which is the likely cause of any warning on its trajectory's energy.", "known_errors": ["Against 15 barriers of small molecules on Ru, Rh, Ir and NiAl, derived from measurements (three are those of functionals that match molecular beams, one of them RPBE), the mean absolute error was 0.41 eV (46% of the mean size) in rev-vdW-DF2, 0.50 (55%) in r²SCAN+rVV10, 0.35 (39%) in optB88-vdW and 0.16 (18%) in RPBE. On average rev-vdW-DF2 put the 7 from the gas 0.56 eV (77%) too low, the 5 splittings on the surface 0.29 eV (31%) too low and the 3 recombinations 0.28 eV (22%) too high. In rev-vdW-DF2, 29 differences between them of over 0.2 eV (0.87 on average) were 58% off, and 86% had the right sign. So rev-vdW-DF2 missed our pass mark (0.2 eV and 25%, with differences under 50% off and 85% right in sign). RPBE met it. Trends between faces are barely tested. No measured case had a halogen, a precursor or a large ligand, or was on Mo or a silicide.", "A random 162 steps were searched again on PET-MAD alone, about three times as hard and from another seed. In rev-vdW-DF2 its top was over 0.1 eV lower (about 14% of a typical barrier) in 24, and that much higher in 11. Only 10 of the lower ones were converged saddles that lead to the products, and those were at most 0.5 eV lower.", "As a test of the program alone, VASP made r²SCAN+rVV10 single points on the same structures for 1099 steps of smaller fragments without spin. Its barriers differed from our DFT code's by a mean 0.004 eV (0.6% of their mean size), and by at most 0.03."], "outcome": "The top is a saddle that was converged on DFT's forces, with a negative curvature along its mode. DFT relaxations from its two sides gave the structures before and after it. Those could stop at 0.05 eV/Å, so either may be a shelf and no true minimum.", "top_above_the_reactants_eV": {"rev-vdW-DF2": 0.39, "r²SCAN+rVV10": 0.5, "optB88-vdW": 0.39, "RPBE": 0.38, "range": "0.12 eV, 29% of their mean size (0.11 eV without RPBE)"}, "reaction_energy_eV": {"rev-vdW-DF2": -0.81, "r²SCAN+rVV10": -0.97, "optB88-vdW": -0.75, "RPBE": -0.74, "range": "0.23 eV, 28% of their mean size (0.22 eV without RPBE)", "signs": "agree"}, "rates": {"about": "By transition-state theory, at kT/h over the highest in free energy of the top and the two sides, with no tunnelling, diffusion or count of equivalent paths. Where two fragments meet, a constant is per site, and is to be multiplied by both coverages. The adsorbate's atoms vibrate harmonically on a rigid slab, with imaginary modes and those under 50 cm⁻¹ raised to that, which understates the entropy of what is loosely bound.", "°C": [200, 300, 400], "forward": {"rev-vdW-DF2_zero_point_change_to_the_top_eV": -0.02, "rev-vdW-DF2_prefactor_over_the_top_at_300_°C_per_s": "3.9e+12", "log10_rate_constant_per_s": {"rev-vdW-DF2": [8.6, 9.3, 9.8], "r²SCAN+rVV10": [7.5, 8.4, 9.1], "optB88-vdW": [8.7, 9.4, 9.9], "RPBE": [8.7, 9.4, 9.9], "range": [1.2, 1.0, 0.8], "range_without_RPBE": [1.2, 1.0, 0.8]}}, "backward": {"rev-vdW-DF2_zero_point_change_to_the_top_eV": -0.01, "rev-vdW-DF2_prefactor_over_the_top_at_300_°C_per_s": "3.7e+12", "log10_rate_constant_per_s": {"rev-vdW-DF2": [-0.1, 2.1, 3.7], "r²SCAN+rVV10": [-2.9, -0.2, 1.7], "optB88-vdW": [0.6, 2.7, 4.2], "RPBE": [0.7, 2.8, 4.3], "range": [3.6, 3.0, 2.6], "range_without_RPBE": [3.5, 2.9, 2.5]}}}, "in_rev-vdW-DF2": {"apart": {"SiClI2*": "Si to 1 Si; I to 1 Ni (×2)", "Cl*": "Cl to 1 Si", "SiI2*": "I to 1 Ni (×2); Si to 2 Si"}, "along_the_path": {"before": {"eV_against_the_top_on_the_structures_mesh": -0.08, "parting_Cl1–Si2_Å": 2.33, "bonded": "Cl to 1 Si; Si to 1 Ni; I to 1 Ni"}, "top": {"eV_against_the_top_on_the_structures_mesh": 0.0, "parting_Cl1–Si2_Å": 3.07, "bonded": "Cl to 1 Si; Si to 1 Ni; I to 1 Ni"}, "after": {"eV_against_the_top_on_the_structures_mesh": -0.37, "parting_Cl1–Si2_Å": 4.09, "bonded": "Cl to 1 Si; Si to 1 Ni and 1 Si; I to 1 Ni"}}, "at_the_top": {"bonds_to_the_slab_Å": {"Cl1–Si(s)": [2.15], "Si2–Ni(s)": [2.17], "I4–Ni(s)": [2.8]}, "own_bonds_Å": {"Si2–I3": 2.5, "Si2–I4": 2.59}, "bader_charge_e": -0.57, "bader_charges_e": {"Cl1": -0.72, "Si2": 0.9, "I3": -0.4, "I4": -0.34}, "work_function_eV": {"clean": 5.01, "with_it": 5.04}, "d_band_centre_of_the_bonded_atoms_when_clean_eV": -1.77, "largest_move_of_a_slab_atom_Å": 0.15, "wavenumbers_cm-1": "18i 20 24 46 61 67 78 106 123 269 289 379", "structure_Å": "Cl1 0.00 0.00 2.10; Si2 -3.06 -0.26 2.05; I3 -3.67 -1.80 3.92; I4 -3.88 2.06 2.84; Si(s) 0.62 0.14 0.05; Ni(s) -2.99 -0.77 -0.05; Ni(s) -3.56 1.85 0.06"}}, "run_times": ["a search for a fragment's poses with the learned potential PET-MAD (84 atoms): 557 s on 16 vCPUs (AMD EPYC).", "a search for a step's saddles with the learned potential PET-MAD (84 atoms): 2,005 s on 16 vCPUs (Intel Xeon).", "rev-vdW-DF2 search for a saddle and its ends in our DFT code, with the learned potential PET-MAD choosing the steps, 2 runs (84 atoms): 1,450 to 2,111 s each on 16 vCPUs (Intel Xeon).", "rev-vdW-DF2 relaxation of a slab in our DFT code (80 atoms): 40 s on 16 vCPUs (Intel Xeon).", "rev-vdW-DF2 single point on a slab in our DFT code, with a search for lower electronic states, 3 runs (80 to 84 atoms): 38 to 545 s each on 16 vCPUs (Intel Xeon).", "r²SCAN+rVV10 single point on a slab in our DFT code, with a search for lower electronic states, 2 runs (80 to 84 atoms): 380 to 477 s each on 16 vCPUs (Intel Xeon).", "optB88-vdW single point on a slab in our DFT code, with a search for lower electronic states, 2 runs (80 to 84 atoms): 35 to 153 s each on 16 vCPUs (AMD EPYC, Intel Xeon).", "RPBE single point on a slab in our DFT code, with a search for lower electronic states, 2 runs (80 to 84 atoms): 28 to 81 s each on 16 vCPUs (AMD EPYC, Intel Xeon).", "searches for saddles and their ends with a learned potential, and not DFT (84 atoms): 15 s on one shared H100.", "rev-vdW-DF2 force constants of an adsorbate by finite differences in our DFT code (84 atoms): 631 s on 16 vCPUs (Intel Xeon)."]}